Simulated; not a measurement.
{"material": "amorphous SiO₂/largely crystalline HfO₂ with an oxide layer of 75% Gd and 25% Dy", "family": "dipole layers between amorphous silica and largely crystalline hafnia", "design": {"dopant": "Dy", "codopant": "Gd", "share": 75}, "added_cations_1e14_per_cm2": {"Dy": 1.81, "Gd": 5.44}, "method": "Learned potentials made this structure. NEP89 quenched the two films, and PET-MAD relaxed them, and then, with every mass set to 25 u, melted the middle of the stack at 5000 K, held it at 3200 K for 4.5 ps, cooled it to 1400 K in 9 ps and then to 100 K, and relaxed it. r²SCAN in VASP at 420 eV (PAW, Γ point, dipole correction) then relaxed it for up to 12 steps, towards 0.12 eV/Å. Atoms tagged 0 stayed where the potentials put them, and those tagged 2 moved as one body. A threshold shift is the vacuum step of a blank, which is the same stack with a layer of HfO₂, less this stack's. The learned potential is poor for open 4f shells, so it melted Y in place of Dy, and only the DFT relaxation tells the two apart. There Dy is trivalent, with its 4f electrons held in the core, so their levels are left out of the gap. The learned potential is poor for open 4f shells, so it melted Y in place of Gd, and only the DFT relaxation tells the two apart. There Gd is trivalent, with its 4f electrons held in the core, so their levels are left out of the gap. Our DFT code has no PAW file of Eu, Gd or Yb with 4f in the core, so VASP calculated these cells. The undoped ones are our DFT code's.", "check_against_measurements": "This method missed its check: for six elements, differences between mean shifts were 0.32 V off, where 0.25 was allowed and predicting no change gives 0.44. That supports a large change's direction, and not its size. The other quantities are unchecked. Measured with Dy alone, in other stacks: about −0.25 V from a 1 nm cap, of which an unknown share reached the interface (Van Elshocht et al., Journal of Vacuum Science and Technology B 27, 209, 2009). Measured with Gd alone, in other stacks: about −0.35 V from a cap of unknown dose, though +0.11 V without the gate's silicon overlayer (Caraveo-Frescas et al., Applied Physics Letters, 2012).", "limits": "There is no silicon channel, gate metal or fixed charge, and the layer was put at the interface by hand. The potentials have no explicit long-range electrostatics. PET-MAD's energies favour large dipoles more than r²SCAN's do, so it probably exaggerates differences between layers. The slab's free faces can set its gap. The melt's height is fixed by an assumed volume for each oxide, which the added thickness mostly repeats.", "note": "This is one small glass. Its step scatters from glass to glass by 0.6 to 1.2 V, depending on the layer, so only the mean of many is a prediction. A state's shares are of its weight inside VASP's PAW spheres, and another division would give other shares.", "caution": "Some of these results are doubtful; see the notes after them.", "zero_of_the_shifts": "The blank only adds HfO₂ to HfO₂, which should shift nothing, yet its vacuum step lies 0.26 ± 0.05 V from that of the stack with no layer, for an unknown cause. So the zero of these shifts is unsure by about that much, and those from the blank were mostly more negative than the measured ones.", "threshold_shift_of_all_cells_V": {"mean": -0.475, "standard_error": 0.069, "cells": 128, "mean_from_the_stack_with_no_layer": -0.21}, "r2SCAN": {"vacuum_step_hafnia_less_silica_eV": -1.549, "slab_gap_eV": 4.37, "highest_filled_state_shares": {"Si": 0.01, "O": 0.97, "Hf": 0.0, "Gd": 0.01, "Dy": 0.0}, "lowest_empty_state_shares": {"Si": 0.0, "O": 0.14, "Hf": 0.86, "Gd": 0.0, "Dy": 0.0}, "threshold_shift_V": 0.301, "largest_force_left_eV_per_angstrom": 0.2, "dopants": {"Dy": {"effective_coordination_number": 5.17, "oxygen_bond_angstrom": 2.197, "share_of_its_oxygens_on_Si": 0.45, "share_of_its_oxygens_on_Hf": 0.64}, "Gd": {"effective_coordination_number": 5.66, "oxygen_bond_angstrom": 2.341, "share_of_its_oxygens_on_Si": 0.54, "share_of_its_oxygens_on_Hf": 0.64}}, "Si_O_Si_bridges": 37, "oxygens_on_one_Si": 22, "O_O_bonds": 0}, "structure_from_the_learned_potentials": {"cell_angstrom": [10.5, 10.5, 29.0], "elements": "Si O O O O O O Si O Si O O Si O Si Si O O O O O O O Si O Si Si Si O Si O O Si O Si O O O Si Si O O O O O O Si Si O O O O O O Si Si O O O O O Si Si O O O O Si O Si O Si Hf O O Hf O O Hf Hf Hf O O Hf O O Hf O O O O O O Hf Hf O O Hf O O O O O O O O Hf O O Hf O O Hf Hf O O Hf O O O O O O Hf O Hf O O O Hf O O O Hf Hf Hf Hf O O O O O Hf Hf O O Gd O Gd O O O O O O O O O Gd Gd Dy Gd Dy Gd", "tags": "11101010101011101001100101010110001111101001011000011100110100110100000121111222111222112121221211121112111222122122121122212111121221212121222211111111111111111111", "positions_angstrom": [[5.211, 1.604, 16.014], [5.255, 9.963, 11.564], [2.124, 7.061, 14.351], [4.388, 4.452, 6.061], [9.771, 7.755, 11.668], [7.135, 4.186, 5.994], [2.96, 1.442, 12.463], [8.097, 5.47, 6.37], [9.54, 2.747, 11.231], [2.338, 1.19, 5.806], [6.391, 1.28, 9.782], [5.652, 2.505, 7.439], [5.859, 6.314, 9.106], [7.355, 6.401, 9.837], [0.118, 3.59, 10.34], [0.326, 8.301, 8.431], [9.394, 6.849, 14.117], [5.387, 7.601, 8.039], [7.51, 8.94, 6.972], [8.824, 1.559, 13.657], [4.332, 2.273, 17.218], [2.685, 3.723, 7.774], [7.8, 0.941, 7.563], [2.875, 2.707, 11.426], [9.202, 10.196, 5.417], [9.137, 3.005, 12.797], [0.176, 9.542, 5.748], [2.195, 8.602, 13.859], [9.549, 5.746, 5.669], [6.328, 0.649, 11.244], [9.921, 5.063, 10.028], [5.148, 8.707, 5.777], [6.307, 1.23, 8.21], [0.181, 9.492, 7.362], [0.889, 7.85, 11.339], [1.607, 6.446, 11.598], [9.378, 7.693, 9.05], [1.454, 8.914, 12.427], [8.872, 6.143, 9.264], [5.132, 10.328, 6.033], [4.358, 0.287, 15.454], [1.743, 5.409, 5.833], [5.978, 4.854, 8.275], [3.767, 3.869, 12.116], [0.517, 6.892, 7.64], [3.151, 2.134, 9.88], [5.078, 6.152, 15.203], [0.481, 6.482, 6.066], [0.49, 7.967, 5.281], [2.345, 2.781, 5.348], [3.814, 0.568, 5.488], [4.897, 6.489, 10.376], [1.161, 8.502, 9.808], [1.455, 3.592, 11.353], [2.765, 4.144, 6.203], [6.256, 7.944, 6.708], [10.418, 3.579, 13.634], [4.593, 5.928, 13.654], [8.501, 5.274, 7.945], [5.759, 1.788, 12.25], [6.557, 0.323, 5.37], [7.849, 10.387, 6.301], [8.037, 0.132, 13.37], [9.056, 9.375, 13.71], [1.267, 0.123, 5.176], [0.727, 2.745, 9.088], [5.297, 0.058, 7.659], [2.272, 2.344, 8.519], [1.971, 1.234, 7.389], [5.749, 4.013, 6.885], [7.004, 6.656, 6.09], [8.802, 7.848, 12.954], [10.009, 2.305, 23.389], [4.568, 0.7, 19.679], [7.126, 4.082, 20.233], [1.018, 5.795, 19.707], [9.522, 1.946, 18.85], [3.611, 4.054, 23.815], [2.169, 7.553, 22.294], [4.76, 5.802, 23.382], [2.976, 3.991, 17.164], [9.434, 0.682, 16.371], [7.183, 7.643, 20.162], [10.008, 5.804, 23.397], [6.009, 5.803, 21.797], [6.051, 0.552, 23.763], [0.734, 2.508, 19.684], [2.116, 5.649, 18.016], [8.86, 7.556, 23.824], [7.002, 2.397, 18.246], [8.863, 0.561, 23.824], [1.605, 0.532, 19.988], [8.861, 4.053, 23.819], [4.758, 9.3, 23.387], [0.718, 9.089, 19.646], [0.759, 9.298, 21.812], [10.176, 4.339, 19.504], [8.458, 7.736, 18.47], [9.153, 4.263, 16.294], [0.802, 4.056, 23.762], [10.033, 7.307, 19.679], [2.044, 4.034, 20.238], [9.729, 7.066, 16.998], [3.287, 9.301, 22.0], [9.554, 9.554, 18.517], [1.797, 9.115, 17.943], [4.473, 0.485, 13.339], [8.538, 2.306, 22.0], [0.803, 0.554, 23.762], [7.424, 7.555, 22.29], [5.249, 2.523, 14.71], [3.611, 7.552, 23.814], [10.01, 9.304, 23.399], [5.921, 5.808, 19.671], [8.538, 9.307, 22.013], [3.283, 5.803, 21.998], [8.191, 0.684, 18.035], [0.766, 2.303, 21.806], [1.728, 2.435, 17.913], [7.148, 0.463, 20.078], [0.757, 5.807, 21.81], [3.29, 2.302, 22.005], [6.052, 4.059, 23.762], [5.697, 2.453, 19.695], [3.612, 0.551, 23.818], [6.091, 9.323, 16.12], [7.243, 7.654, 12.686], [6.557, 0.819, 16.535], [1.962, 3.796, 15.524], [7.426, 0.556, 22.296], [2.03, 7.582, 20.177], [8.536, 5.806, 22.009], [6.051, 7.549, 23.758], [8.466, 6.117, 15.686], [7.422, 4.056, 22.29], [5.712, 9.406, 19.622], [4.758, 2.303, 23.394], [6.578, 5.535, 15.178], [6.012, 2.309, 21.812], [7.058, 9.317, 18.081], [0.802, 7.555, 23.772], [6.012, 9.299, 21.805], [2.173, 4.052, 22.289], [2.175, 0.552, 22.291], [4.75, 7.383, 19.275], [7.708, 8.129, 16.01], [10.13, 9.13, 15.903], [4.756, 4.197, 19.176], [10.491, 2.692, 15.596], [7.35, 5.961, 18.133], [7.783, 0.15, 11.755], [1.512, 9.536, 14.999], [4.919, 7.695, 15.725], [3.763, 9.043, 13.463], [7.851, 3.931, 12.895], [4.199, 5.417, 16.362], [6.611, 10.278, 14.13], [4.61, 9.438, 17.739], [3.372, 7.512, 17.536], [2.06, 5.159, 13.232], [8.433, 3.99, 18.391], [5.194, 7.722, 12.089], [5.769, 3.918, 13.143], [3.032, 0.498, 18.086]]}, "structure_after_r2SCAN": {"cell_angstrom": [10.5, 10.5, 29.0], "elements": "Si O O O O O O Si O Si O O Si O Si Si O O O O O O O Si O Si Si Si O Si O O Si O Si O O O Si Si O O O O O O Si Si O O O O O O Si Si O O O O O Si Si O O O O Si O Si O Si Hf O O Hf O O Hf Hf Hf O O Hf O O Hf O O O O O O Hf Hf O O Hf O O O O O O O O Hf O O Hf O O Hf Hf O O Hf O O O O O O Hf O Hf O O O Hf O O O Hf Hf Hf Hf O O O O O Hf Hf O O Gd O Gd O O O O O O O O O Gd Gd Dy Gd Dy Gd", "tags": "11101010101011101001100101010110001111101001011000011100110100110100000121111222111222112121221211121112111222122122121122212111121221212121222211111111111111111111", "positions_angstrom": [[5.199, 2.102, 15.848], [5.227, 10.119, 11.444], [2.138, 7.397, 14.542], [4.388, 4.452, 6.061], [9.748, 7.965, 11.574], [7.135, 4.186, 5.994], [2.777, 1.577, 12.368], [8.097, 5.47, 6.37], [9.574, 2.813, 11.166], [2.338, 1.19, 5.806], [6.363, 1.44, 9.763], [5.652, 2.505, 7.439], [5.852, 6.308, 9.087], [7.345, 6.448, 9.808], [0.126, 3.669, 10.27], [0.326, 8.301, 8.431], [9.44, 7.149, 14.042], [5.387, 7.601, 8.039], [7.51, 8.94, 6.972], [8.774, 1.806, 13.572], [4.249, 2.624, 17.101], [2.685, 3.723, 7.774], [7.8, 0.941, 7.563], [2.833, 2.857, 11.354], [9.202, 10.196, 5.417], [9.148, 3.205, 12.695], [0.176, 9.542, 5.748], [2.171, 8.862, 13.835], [9.549, 5.746, 5.669], [6.294, 0.825, 11.22], [9.934, 5.147, 9.999], [5.148, 8.707, 5.777], [6.307, 1.23, 8.21], [0.181, 9.492, 7.362], [0.871, 8.026, 11.336], [1.62, 6.664, 11.681], [9.367, 7.727, 9.019], [1.361, 9.121, 12.439], [8.862, 6.182, 9.241], [5.132, 10.328, 6.033], [4.266, 0.933, 15.117], [1.743, 5.409, 5.833], [5.978, 4.854, 8.275], [3.754, 3.963, 12.081], [0.517, 6.892, 7.64], [3.169, 2.194, 9.864], [5.088, 6.423, 15.036], [0.481, 6.482, 6.066], [0.49, 7.967, 5.281], [2.345, 2.781, 5.348], [3.814, 0.568, 5.488], [4.89, 6.434, 10.363], [1.171, 8.572, 9.784], [1.47, 3.779, 11.242], [2.765, 4.144, 6.203], [6.256, 7.944, 6.708], [10.434, 3.798, 13.514], [4.526, 6.129, 13.521], [8.501, 5.274, 7.945], [5.666, 1.931, 12.251], [6.557, 0.323, 5.37], [7.849, 10.387, 6.301], [8.031, 0.37, 13.298], [9.07, 9.629, 13.603], [1.267, 0.123, 5.176], [0.724, 2.758, 9.058], [5.297, 0.058, 7.659], [2.272, 2.344, 8.519], [1.971, 1.234, 7.389], [5.749, 4.013, 6.885], [7.004, 6.656, 6.09], [8.809, 8.107, 12.872], [9.727, 2.74, 23.008], [4.321, 1.03, 19.326], [6.806, 4.497, 19.873], [0.735, 6.258, 19.317], [9.329, 2.375, 18.511], [3.329, 4.488, 23.434], [1.887, 7.987, 21.913], [4.478, 6.237, 23.001], [2.93, 4.422, 17.073], [9.335, 1.004, 16.179], [6.897, 8.028, 19.826], [9.726, 6.239, 23.016], [5.727, 6.238, 21.416], [5.769, 0.986, 23.382], [0.526, 2.94, 19.344], [1.936, 6.072, 17.695], [8.578, 7.99, 23.443], [6.804, 2.803, 17.915], [8.581, 0.996, 23.442], [1.367, 0.949, 19.636], [8.579, 4.488, 23.438], [4.476, 9.734, 23.006], [0.455, 9.503, 19.344], [0.477, 9.732, 21.431], [9.952, 4.748, 19.212], [8.21, 8.125, 18.203], [9.09, 4.609, 16.101], [0.52, 4.49, 23.381], [9.764, 7.762, 19.471], [1.808, 4.48, 19.854], [9.661, 7.306, 16.946], [3.005, 9.736, 21.619], [9.294, 9.939, 18.258], [1.436, 9.482, 17.569], [4.288, 0.619, 13.124], [8.256, 2.74, 21.619], [0.521, 0.989, 23.381], [7.142, 7.989, 21.909], [5.507, 3.273, 14.842], [3.329, 7.987, 23.433], [9.728, 9.738, 23.018], [5.633, 6.228, 19.294], [8.256, 9.741, 21.632], [3.001, 6.237, 21.617], [7.996, 1.073, 17.78], [0.484, 2.738, 21.425], [1.535, 2.858, 17.574], [6.894, 0.93, 19.738], [0.475, 6.242, 21.429], [3.008, 2.736, 21.624], [5.77, 4.494, 23.381], [5.448, 2.803, 19.302], [3.33, 0.985, 23.437], [6.057, 9.634, 15.882], [7.251, 7.88, 12.614], [6.446, 1.136, 16.314], [2.024, 4.182, 15.343], [7.144, 0.99, 21.914], [1.761, 8.009, 19.83], [8.254, 6.24, 21.628], [5.769, 7.984, 23.377], [8.449, 6.441, 15.557], [7.14, 4.49, 21.909], [5.406, 9.748, 19.266], [4.476, 2.737, 23.013], [6.607, 5.904, 14.963], [5.73, 2.744, 21.431], [6.828, 9.702, 17.847], [0.52, 7.989, 23.391], [5.73, 9.733, 21.424], [1.891, 4.487, 21.908], [1.893, 0.986, 21.91], [4.501, 7.81, 18.875], [7.735, 8.487, 15.97], [10.159, 9.463, 15.867], [4.471, 4.592, 18.82], [10.491, 3.023, 15.559], [7.119, 6.355, 17.826], [7.763, 0.365, 11.69], [1.637, 9.926, 14.938], [4.964, 8.004, 15.428], [3.728, 9.199, 13.339], [7.878, 4.155, 12.675], [4.188, 5.786, 16.232], [6.607, 10.471, 14.029], [4.39, 9.812, 17.296], [3.073, 7.902, 16.923], [2.121, 5.284, 13.256], [8.196, 4.391, 18.128], [5.192, 7.855, 11.96], [5.799, 4.178, 12.974], [2.796, 0.85, 17.671]]}, "notes_on_the_results": {"known_limit": "Where our DFT code holds a lanthanide's 4f shell in the core, it uses pslibrary's PAW files with an added f projector. That projector was set by agreement with VASP, so a repeat in VASP isn't wholly independent. "}, "run_times": ["melt and quench of 2 cells with the learned potential PET-MAD, 64 runs (164 atoms): 1,963 to 4,196 s each on 4 vCPUs (AMD EPYC, Intel Xeon).", "r²SCAN relaxation in VASP, 128 runs (164 atoms): 984 to 3,728 s each on 16 vCPUs (AMD EPYC, Intel Xeon).", "HSE06 single point in VASP, 4 runs (164 atoms): 1,331 to 1,927 s each on 16 vCPUs (AMD EPYC, Intel Xeon)."]}